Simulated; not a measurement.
{"formula": "Ti6PdSb2", "space_group": "P-62m", "property": "Mössbauer parameters", "of": {"nucleus": "121Sb"}, "method": {"name": "r²SCAN", "program": "dft", "known_error": "In our tests its isomer shifts missed 16 measured ones by 0.5 mm/s on average, and its quadrupole couplings missed 83 measured ones of various elements, three of them Sb's, by 10% in the median."}, "notes": ["The parameters are for atoms at rest. Velocities are for the γ ray of 37.13 keV. The coupling is eQVzz, for the ground level's tabulated quadrupole moment Q of −543 mb (Stone, IAEA, INDC(NDS)-0833, 2021).", "The isomer shift is against InSb, from the density at the nucleus by a straight line that is fitted to the measured shifts of 16 sites. In our tests that line put InSb itself at +0.47 mm/s, and not at zero. How well it ranks similar crystals hasn't been tested.", "Spin–orbit coupling is left out, which can move the gradients at and beside Sb. In our tests it moved some heavy elements' by next to nothing, and Bi's in Bi₂Se₃ by over half."], "values": {"sites": {"Sb": {"isomer_shift_mm_per_s": 2.12, "quadrupole_coupling_mm_per_s": -2.87, "Vzz_1e21_V_per_m2": 6.55, "asymmetry": 0, "Vzz_axis": "along c"}}}, "structure": {"cell": {"a": 7.352, "c": 3.466}, "sites": [["Ti", "3f", 0.4017, 0, 0], ["Ti", "3g", 0.7477, 0, 0.5], ["Pd", "1a", 0, 0, 0], ["Sb", "2d", "1/3", "2/3", 0.5]], "relaxed_in": "r²SCAN", "starting_structure": "a calculated one from the Open Quantum Materials Database"}, "ground_state": {"method": "r²SCAN", "program": "dft", "energy_above_hull_meV_per_atom": 45, "magnetic_order": "none"}, "notes_on_the_results": {"notes": ["By Löwdin's projections, Sb's valence shell holds 1.53 s and 3.88 p electrons, of which the p orbital along the axis of Vzz holds 1.23 electrons, and the two across it 1.32 each on average. These counts move charge from anions to cations, so they compare only between sites with like neighbours, and to about 0.03 electron. In our tests an imbalance of under 0.2 electron followed the gradient poorly. In a few test crystals an s electron was worth about −19 mm/s of shift, and a p electron +1."]}, "run_times": {"this_property": ["r²SCAN single point with electric field gradients (9 atoms, 2,904 k-points): 19 s on 16 vCPUs (AMD EPYC).", "r²SCAN single point with electric field gradients (9 atoms, 1,458 k-points): 38 s on 4 vCPUs (AMD EPYC).", "r²SCAN single point (9 atoms, 686 k-points): 26 s on 4 vCPUs (AMD EPYC).", "Together these used 9.3 vCPU-minutes."]}}